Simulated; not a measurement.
{"property": "how strain changes a hop's barrier", "host": "rutile GeO2", "formula": "GeO2", "defect": "an interstitial Pd", "symbol": "Pd_i", "method": "Plane-wave PAW DFT, in a supercell of 144 sites with one k-point away from Γ, Gaussian smearing of 0.01 eV and no symmetry, at 0 K and without vibrations, dispersion or spin–orbit coupling. The starts are the lowest form and the highest saddle of the lowest path for long-range travel that a search with elastic bands had found in r²SCAN, without strain and with an older build. r²SCAN relaxed the atoms to 0.005 eV/Å without strain, and to 0.01 at each strain of the series. The saddle, to twice those forces, came from a minimum-mode search that tested its curvature and order once but not its ends, and was mostly followed by relaxations across that mode and our own Newton steps along it. HSE06 and PBEsol each moved the atoms again, without strain. Each method has its own lattice and elastic constants, and its cutoff's middle is 570 eV in r²SCAN, 510 eV in HSE06 and 510 eV in PBEsol. Each relaxed cell was searched for lower electronic states. A strained one starts from the unstrained structure and magnetic order, so another form may come lower under strain. Dipoles come from the stress less the perfect supercell's, averaged over the defect's own symmetry.", "known_error": "This kind missed its check against measurements. The main methods missed five measured migration volumes, all small, by 93% of their mean size on average. Only one was in a host with a gap, germanium, where r²SCAN has the right sign but over twice the size. No saddle's anisotropy was checked. A migration volume can depend on the supercell's size, mostly in oxides and Ge. In r²SCAN a larger supercell changed 13 of 77 migration volumes by over 10% and 0.5 Å³, with a median of 19% among those. Ten of them were among the 32 in oxides, and two among the five in Ge.", "definitions": "Strain and stress are positive in tension. The conventional cell's a lies along x and its b in the plane of x and y, and tensors are listed as xx, yy, zz, yz, xz and xy. The elastic dipole is minus the formation energy's slope in the strain, with the atoms' chemical potentials fixed. The relaxation volume is that energy's slope in the pressure, where 1 Å³ is 6.24 meV/GPa. It's the crystal's change of volume at a fixed number of sites. An atom's listed neighbours are only its nearest, and may leave out bonds that are over about a tenth longer. The barrier is the saddle's energy over the lowest form's, which needn't lie beside it, and leaves out the defect's formation. The migration dipole is the saddle's less the mean over the lowest form's orientations, and a positive migration volume means that pressure raises the barrier. Under biaxial strain the crystal is a film on the named plane with a free face, and under uniaxial stress a bar along the named direction with free sides, both by linear elasticity. Slopes are for the printed orientation under each equivalent plane or direction. The series takes at each sign the one that lowers the energy most, as if the defect could turn, and does so for the form and the saddle separately, so it gives the easiest copy of this hop, which needn't be enough for long-range travel. The barrier's slopes hold only while a strain splits the lowest form's orientations by less than kT.", "notes": ["Another saddle on the path lay within 0.15 eV of this one, and could become the highest under strain.", "This charge needn't be the stable one at a given Fermi level.", "Without strain, one such path runs only along one line, or any equivalent one, and the search found none as low that spreads further."], "host_crystal": {"space_group": "P4_2/mnm", "a_b_c_Å": {"r²SCAN": [4.412, 4.412, 2.87], "HSE06": [4.408, 4.408, 2.861], "PBEsol": [4.428, 4.428, 2.884]}, "volume_per_atom_Å3": {"r²SCAN": 9.31, "HSE06": 9.27, "PBEsol": 9.42}, "bulk_modulus_GPa": {"r²SCAN": 241, "HSE06": 244, "PBEsol": 220}, "elastic_constants_in_r²SCAN_GPa": {"C11": 324, "C12": 181, "C13": 177, "C33": 581, "C44": 157, "C66": 259}, "band_gap_eV": {"r²SCAN": 2.5, "HSE06": 3.85, "PBEsol": 1.58}, "gap_under_pressure_meV_per_GPa": {"r²SCAN": 51.4, "HSE06": 52.8, "PBEsol": 51.4}}, "lowest_form": {"charge": 0, "net_spin_μB": 0, "structure_in_r²SCAN": {"point_group_within_0.1_Å": "1", "in_words": "One Pd lies between the sites, with 4 O at 2.00 to 2.29 Å, 2 Ge at 2.22 to 2.29 Å and 1 Ge at 2.73 Å. One O has 1 Ge at 1.77 Å, 1 Pd at 2.00 Å and 1 Ge at 2.10 Å, and lies 0.70 Å from a site of O, which in the perfect crystal has 3 neighbours at a mean 1.89 Å. The host's other largest moves are O by 0.40 Å.", "nearest_atoms_Å": ["O 0.50 0.68 -0.54", "Pd -0.50 -0.68 0.54", "Ge -0.77 1.21 -1.66", "Ge 1.62 -1.07 -0.24", "O -2.40 -0.18 1.32", "O 0.72 -2.25 1.49", "Ge -0.72 1.39 1.32", "O -1.67 -2.52 -0.14", "Ge -3.11 -1.08 -0.15"]}, "Bader_charges_and_volumes_in_r²SCAN": "Pd +0.25 e and 12.9 Å³; O -1.14 e and 9.5 Å³; the perfect host's Ge +2.61 e and 5.9 Å³; the perfect host's O -1.31 e and 11.0 Å³", "elastic_dipole_eV": {"r²SCAN": [29.0, 31.5, 33.4, -5.1, -2.0, 2.6], "HSE06": [29.8, 30.1, 32.7, -4.4, -2.6, 3.0], "PBEsol": [26.0, 29.3, 30.0, -4.3, -1.0, 1.7]}, "relaxation_volume_Å3": {"r²SCAN": 20.4, "HSE06": 19.9, "PBEsol": 20.4}}, "saddle": {"charge": 0, "net_spin_μB": 0, "structure_in_r²SCAN": {"point_group_within_0.1_Å": "1", "in_words": "One Pd lies between the sites, with 1 O at 1.92 Å, 1 O at 2.14 Å, 1 Ge at 2.23 Å, 1 O at 2.30 Å, 1 Ge at 2.40 Å, 1 Ge at 2.57 Å and 1 Ge at 2.72 Å. One O has 2 Ge at 1.87 to 1.96 Å and 1 Pd at 1.92 Å, and lies 0.78 Å from a site of O, which in the perfect crystal has 3 neighbours at a mean 1.89 Å. The host's other largest moves are O by 0.31 Å.", "nearest_atoms_Å": ["O -0.48 0.82 -0.12", "Pd 0.48 -0.82 0.12", "Ge 0.74 1.14 -1.51", "Ge 0.70 1.20 1.39", "O 1.66 -2.60 -0.04", "Ge -1.69 -1.26 -0.09", "O 2.34 -0.28 1.36", "O -0.71 -2.28 1.51", "Ge 3.18 -1.15 -0.07"]}, "Bader_charges_and_volumes_in_r²SCAN": "Pd +0.25 e and 13.1 Å³; O -1.10 e and 9.1 Å³", "elastic_dipole_eV": {"r²SCAN": [33.1, 35.0, 26.1, -1.2, -0.1, 1.3], "HSE06": [33.1, 35.0, 25.0, 0.0, 0.0, 2.2], "PBEsol": [29.5, 31.5, 25.4, -1.6, 0.0, 1.5]}, "relaxation_volume_Å3": {"r²SCAN": 21.8, "HSE06": 21.5, "PBEsol": 21.7}}, "hop": {"largest_moves_between_its_ends": "Pd by (0.0, 0.0, -1.4) Å", "barrier_eV": {"r²SCAN": 0.19, "HSE06": 0.22, "PBEsol": 0.11}, "migration_dipole_eV": {"r²SCAN": [2.8, 4.7, -7.2, -1.2, -0.1, 1.3], "HSE06": [3.1, 5.0, -7.6, 0.0, 0.0, 2.2], "PBEsol": [1.9, 3.9, -4.5, -1.6, 0.0, 1.5]}, "migration_volume_Å3": {"r²SCAN": 1.4, "HSE06": 1.6, "PBEsol": 1.3}, "slopes_of_the_barrier": {"meV_per_%_of_biaxial_strain": {"(0 0 1)": {"r²SCAN": -120, "HSE06": -127, "PBEsol": -86}}, "meV_per_%_of_strain_under_uniaxial_stress": {"[1 0 0]": {"r²SCAN": -18, "HSE06": -21, "PBEsol": -6}, "[0 1 0]": {"r²SCAN": -46, "HSE06": -49, "PBEsol": -36}}}, "classical_rates_with_an_assumed_prefactor_of_1e13_per_s": {"at_400_°C": "A method's barrier is under 3 kT, so such a rate doesn't apply."}}, "agreement_of_the_methods": "Each of the defect's volumes and slopes has 3 methods. Of the 6 that aren't close to zero, they agree on every sign, and their range is a median 21% of the largest size.", "series_in_r²SCAN": {"hydrostatic_pressure": {"volume_change_%": [-1.5, 0.0, 1.5], "pressure_GPa": [3.79, 0.0, -3.44], "lowest_form": {"change_in_formation_energy_meV": [465, 0, -462], "mean_distance_from_Pd_to_its_3_nearest_O_Å": [2.1, 2.103, 2.099]}, "saddle": {"change_in_formation_energy_meV": [496, 0, -488], "mean_distance_from_Pd_to_its_2_nearest_O_Å": [2.027, 2.032, 2.041]}, "barrier_eV": [0.221, 0.19, 0.164]}, "biaxial_strain_on_(0 0 1)": {"strain_%": [-2.0, -1.0, 0.0, 1.0, 2.0], "stress_GPa": [-8.91, -4.21, 0.0, 3.72, 6.98], "volume_change_per_unit_strain": 1.39, "lowest_form": {"change_in_formation_energy_meV": [787, 397, 0, -427, -869], "mean_distance_from_Pd_to_its_3_nearest_O_Å": [2.091, 2.097, 2.103, 2.107, 2.123]}, "saddle": {"change_in_formation_energy_meV": [1040, 521, 0, -519, -1030], "mean_distance_from_Pd_to_its_2_nearest_O_Å": [2.002, 2.015, 2.032, 2.056, 2.084]}, "barrier_eV": [0.442, 0.314, 0.19, 0.098, 0.029]}, "uniaxial_stress_along_[1 0 0]_unless_another_is_named": {"strain_%": [-1.0, 0.0, 1.0], "stress_GPa": [-2.09, 0.0, 2.06], "volume_change_per_unit_strain": 0.37, "lowest_form": {"direction": ["[1 0 0]", null, "[0 1 0]"], "change_in_formation_energy_meV": [86, 0, -145], "mean_distance_from_Pd_to_its_3_nearest_O_Å": [2.089, 2.103, 2.092]}, "saddle": {"direction": ["[1 0 0]", null, "[0 1 0]"], "change_in_formation_energy_meV": [131, 0, -148], "mean_distance_from_Pd_to_its_2_nearest_O_Å": [2.03, 2.032, 2.039]}, "barrier_eV": [0.235, 0.19, 0.187]}}, "run_times": ["r²SCAN relaxation and search for lower states of the perfect supercell, in the DFT code (144 atoms): 155 s on 8 vCPUs (Intel Xeon).", "r²SCAN relaxation and search for lower states, in the DFT code (145 atoms): 214 s on 8 vCPUs (AMD EPYC 9755).", "r²SCAN relaxations and searches for lower states under strain of the perfect supercell, in the DFT code, 4 runs (144 atoms): 183 to 333 s each on 8 vCPUs (AMD EPYC).", "r²SCAN relaxations and searches for lower states under strain, in the DFT code (145 atoms): 2,246 s on 8 vCPUs (AMD EPYC 9755).", "r²SCAN saddle search and search for lower states, in the DFT code (145 atoms): 1,086 s on 8 vCPUs (AMD EPYC 9755).", "r²SCAN saddle searches and searches for lower states under strain, in the DFT code (145 atoms): 2,080 s on 8 vCPUs (AMD EPYC 9755).", "HSE06 relaxation and search for lower states of the perfect supercell, in the DFT code (144 atoms): 21 s on one H200.", "HSE06 relaxation and search for lower states, in the DFT code (145 atoms): 30 s on one H100.", "HSE06 saddle search and search for lower states, in the DFT code (145 atoms): 40 s on one H100.", "PBEsol relaxation and search for lower states of the perfect supercell, in the DFT code (144 atoms): 51 s on 8 vCPUs (AMD EPYC).", "PBEsol relaxation and search for lower states, in the DFT code (145 atoms): 158 s on 8 vCPUs (AMD EPYC 9755).", "PBEsol saddle search and search for lower states, in the DFT code (145 atoms): 186 s on 8 vCPUs (AMD EPYC 9755)."]}